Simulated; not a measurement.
{"step": "NiCl2* + H* → NiCl* + HCl*", "covered_by": "H*, 12 in the cell, or 11.5 a nm²", "face": "δ-Ni₂Si(100)", "about": "Part of a network of reactions for the thermal atomic layer deposition of Ni2Si on itself. The slab was cut from the crystal at rev-vdW-DF2's lattice (a = 5.016, b = 3.715, c = 7.040 Å), and is 6.9 Å thick, with its lowest 44% of atoms held and Ni outermost. In rev-vdW-DF2 it had the lowest surface energy, by only 1 to 3%, of 57 endings of 9 low-index faces that aren't polar, each in its smallest cell, at chemical potentials midway between those of the film's equilibria with its two neighbouring solids. In rev-vdW-DF2's tests of this slab with Cl, CO and an adatom, a finer k-mesh than the energies' moved an energy of adsorption by up to 0.007 eV (0.5%), a wider cell (where the site was the same) by 0.009 eV (0.7%), and more held layers by 0.07 eV (5.0%), where the percentages are of those energies' mean size. The film is taken to be this form of the crystal, though it may grow in another, or be amorphous.", "method": "Plane-wave PAW DFT in our DFT code. rev-vdW-DF2 made the structures and vibrations, from starts that learned potentials proposed, and r²SCAN+rVV10, optB88-vdW and RPBE are single points on those structures. optB88-vdW is close kin to rev-vdW-DF2, so their agreement shows little. RPBE has no dispersion, so it binds large fragments too weakly, to the slab and to each other. A star marks what is adsorbed. Energies are electronic, with no zero-point energy unless they say so. PET-MAD ran with D3 dispersion. The slab is Ni48Si24, with its lowest 32 atoms held, in a cell of 1.05 nm² by 22.5 Å, with a dipole correction. Its k-mesh is 2×2 shifted for structures and 3×3 for energies, which are extrapolated from a Gaussian smearing of 0.2 eV. Each energy had a search for lower electronic states. rev-vdW-DF2's also tested for a magnet, and the other methods have spin only where it found one. In a bond or a structure the slab's atoms are marked (s) and the layer's (l), and z is from the slab's highest atom under the layer alone. Atoms count as bonded within 1.22 times the sum of their covalent radii plus 0.1 Å, and hollows of different stacking aren't told apart. Wavenumbers are with the slab held still, so by the reduced mass the stretch of a bond to one of its atoms is too low, by up to about half where that atom is much the lighter. The layer is held still too, so the stretch of a heavy atom's bond to one of its light atoms can be several times too low. The layer's copies are spectators, and whatever the equation names is added to them. Every structure has that same count, which stay whole on the slab but are arranged anew, and its energy is taken against the layer alone, as its own search arranged it, which needn't be the lowest way. What is added can squeeze the spectators into the rest of a small cell, which can cost more than on a wide face at this coverage. Only a metal atom that is added, bare or in a complex, may bond to spectators, and not if one of its ligands is their like. Any other bond to one counts as another species, and so as another step. Whether such a layer would form, or last at a process's temperature, isn't tested here. Each reactant and product is at its lowest found, in a cell of its own with the whole layer. But NiCl2* was sought by landing the free molecule, so a lower form may lie behind a barrier. A path may pass through such a form, and the values still count from the given one.", "the_layer_alone_in_rev-vdW-DF2": {"copies_by_their_bonds": {"H to 1 Ni and 1 Si": 8, "H to 2 Ni": 4}}, "search": "The learned potential PET-MAD began 18 scans and 40 guesses with the bonds half made, tried tops in 112 further arrangements of the spectators, and refined the lowest. DFT tried 2 of its lowest paths, and a lower one may exist. Moves between sites, of the spectators too, are taken to be faster than the step.", "known_errors": ["Against 15 barriers of small molecules on Ru, Rh, Ir and NiAl, derived from measurements (three are those of functionals that match molecular beams, one of them RPBE), the mean absolute error was 0.41 eV (46% of the mean size) in rev-vdW-DF2, 0.50 (55%) in r²SCAN+rVV10, 0.35 (39%) in optB88-vdW and 0.16 (18%) in RPBE. On average rev-vdW-DF2 put the 7 from the gas 0.56 eV (77%) too low, the 5 splittings on the surface 0.29 eV (31%) too low and the 3 recombinations 0.28 eV (22%) too high. In rev-vdW-DF2, 29 differences between them of over 0.2 eV (0.87 on average) were 58% off, and 86% had the right sign. So rev-vdW-DF2 missed our pass mark (0.2 eV and 25%, with differences under 50% off and 85% right in sign). RPBE met it. Trends between faces are barely tested. No measured case had a halogen, a precursor or a large ligand, or was on Mo or a silicide.", "In all 26 whole reactions that were checked against tabulated enthalpies (of metal halides, carbonyls and RuO₄), all four methods put the way from the gaseous precursor to the film too far uphill, by a mean 1.6 to 1.9 eV a molecule (47% to 57% of the mean size). Their spread doesn't show this error, and how it's shared among the steps is unknown.", "That check is of clean faces. Among spectators only two values were checked, water's binding among O on Ru and CO's barrier to burning among O on Rh (with 0.44 of a layer, against the measured 0.5), and the mean absolute error was 0.18 eV (20% of the mean size) in rev-vdW-DF2, 0.33 (37%) in r²SCAN+rVV10, 0.18 (21%) in optB88-vdW and 0.27 (30%) in RPBE. These are too few for a pass.", "A lower arrangement may exist. A fragment that is no step's reactant has seldom had such a start.", "Of 161 random states and tops on covered faces, a search twice as long from another seed found one lower by over 0.1 eV for 29 (18%), by 1.12 eV at most, and only a higher one for 25. It found one for 1 of the 2 that had none.", "In 14 random cases with no spin in the narrower cells, VASP's r²SCAN+rVV10 gave the saddles' heights over their two ends within 0.008 eV of this program's on average (1.0% of their mean size), and 0.04 eV at worst."], "outcome": "On the lowest proposed path DFT couldn't converge this step's saddle, so the barrier is only an estimate, which may be too high or too low. The top is no stationary point: DFT relaxed it with its reacting coordinates held where PET-MAD's path was highest, and with springs on any other bond within the adsorbate that was about to part. ", "top_above_the_reactants_eV": {"clean": {"rev-vdW-DF2": 1.15, "r²SCAN+rVV10": 1.25, "optB88-vdW": 1.16, "RPBE": 1.02}}, "top_above_the_products_eV": {"clean": {"rev-vdW-DF2": 0.26, "r²SCAN+rVV10": 0.34, "optB88-vdW": 0.25, "RPBE": 0.19}}, "reaction_energy_eV": {"covered": {"rev-vdW-DF2": -0.26, "r²SCAN+rVV10": -0.12, "optB88-vdW": -0.24, "RPBE": -0.24, "range": "0.14 eV, 65% of their mean size (0.14 eV without RPBE)", "signs": "agree"}, "clean": {"rev-vdW-DF2": 0.89, "r²SCAN+rVV10": 0.91, "optB88-vdW": 0.91, "RPBE": 0.83}}, "in_rev-vdW-DF2": {"apart": {"NiCl2*": "Ni to 3 Ni and 1 Si; Cl to 1 Ni (×2); Ni to a spectator's H", "H*": "H to 1 Ni and 1 Si", "NiCl*": "Ni to 4 Ni and 2 Si; Cl to 2 Ni; Ni to a spectator's H (×2)", "HCl*": "Cl to 1 Ni"}, "at_the_top": {"bonds_to_the_slab_Å": {"Ni1–Si(s)": [2.26, 2.27], "Ni1–Ni(s)": [2.52, 2.59, 2.62], "Cl2–Ni(s)": [2.35], "Cl3–Ni(s)": [2.36]}, "own_bonds_Å": {"Ni1–Cl3": 2.25, "Cl2–H4": 1.39}, "bader_charge_e": -0.38, "bader_charges_e": {"Ni1": 0.11, "Cl2": -0.3, "Cl3": -0.48, "H4": 0.29}, "work_function_eV": {"the_layer_alone": 5.33, "with_it": 5.35}, "wavenumbers_cm-1": "63 78 111 116 163 164 184 225 275 437 542 1763", "to_the_nearest_spectators_Å": ["Ni1–H(l) 1.64", "H4–H(l) 1.79", "Cl3–H(l) 2.75"]}}, "doubts": ["Some of these results are doubtful; see the notes after them."], "notes_on_the_results": {"doubts": ["In rev-vdW-DF2 1 of 5 starts of HCl* didn't stay as they were. The lowest of those became Cl* + H*, 0.49 eV below the given state, which may be short-lived.", "In rev-vdW-DF2 1 of 5 starts of HCl* on the clean face didn't stay as they were. The lowest of those became Cl* + H*, 0.93 eV below the given state, which may be short-lived.", "Another path has a saddle in rev-vdW-DF2, at +0.72 eV from this top."]}, "run_times": ["a search for a fragment's layers with the learned potential PET-MAD (97 atoms): 1,831 s on 16 vCPUs (AMD EPYC).", "anneals by molecular dynamics, and relaxations with a learned potential, and not DFT (84 atoms): 115 s on one shared H100.", "relaxations with a learned potential, and not DFT (84 atoms): 1 s on one shared H100.", "rev-vdW-DF2 relaxation of a slab in our DFT code, 5 runs (84 atoms): 44 to 84 s each on 16 vCPUs (AMD EPYC).", "rev-vdW-DF2 single point on a slab in our DFT code, with a search for lower electronic states, 3 runs (84 to 88 atoms): 35 to 291 s each on 16 vCPUs (AMD EPYC, Intel Xeon).", "a search for a fragment's poses with the learned potential PET-MAD (75 atoms): 474 s on 16 vCPUs (AMD EPYC).", "a search for a step's saddles with the learned potential PET-MAD, 2 runs (76 to 88 atoms): 2,122 to 3,229 s each on 16 vCPUs (Intel Xeon).", "a search for a fragment's poses among spectators with the learned potential PET-MAD (87 atoms): 474 s on 16 vCPUs (AMD EPYC).", "rev-vdW-DF2 search for a saddle and its ends in our DFT code, with the learned potential PET-MAD choosing the steps (88 atoms): 916 s on 16 vCPUs (AMD EPYC).", "r²SCAN+rVV10 single point on a slab in our DFT code, with a search for lower electronic states, 2 runs (84 to 88 atoms): 119 to 151 s each on 16 vCPUs (AMD EPYC).", "optB88-vdW single point on a slab in our DFT code, with a search for lower electronic states, 2 runs (84 to 88 atoms): 50 to 123 s each on 16 vCPUs (AMD EPYC, Intel Xeon).", "RPBE single point on a slab in our DFT code, with a search for lower electronic states, 2 runs (84 to 88 atoms): 43 to 61 s each on 16 vCPUs (AMD EPYC, Intel Xeon).", "rev-vdW-DF2 force constants of an adsorbate by finite differences in our DFT code (88 atoms): 572 s on 16 vCPUs (Intel Xeon)."]}